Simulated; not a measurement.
{"subject": "Diffusion of one Mg adatom on α-quartz SiO₂(0001) with 9.7 geminal silanols per nm²", "series": ["Adatoms on α-quartz SiO₂(0001) with 9.7 geminal silanols per nm², in which the adatom changes"], "substrate": "The cell has H₂₈O₈₄Si₃₅ and one adatom, in 12.88 × 12.88 Å at 120°, and is 24.8 Å high. The slab was cut from the bulk crystal, with five planes of Si. Its lowest layers are held at the bulk's places, and their cut bonds are capped with OH. Its top was annealed with the learned potential PET-MAD-S 1.6, and r²SCAN+rVV10 then chose among several forms. Its lattice constants are r²SCAN+rVV10's. The clean slab was relaxed in each semilocal method, also from one random shake, which found nothing lower by over 0.02 eV.", "method": {"r²SCAN+rVV10": "Plane-wave PAW in the DFT code, with a cutoff of 570 eV (the middle of a smooth one), 2 × 2 k-points centred on Γ, Gaussian smearing of 0.01 eV extrapolated to zero, and a dipole correction. Spin is collinear, with a free moment. Each site and saddle is converged to 0.03 eV/Å on DFT's own forces, and each saddle's DFT curvature along its path is negative or nearly zero, unless a doubt says otherwise. Forces had an SCF tolerance of 1e-6 eV an atom, which is looser than the default. Each energy had the default, and the program's search for lower electronic states.", "rev-vdW-DF2": "Converged in the same way in the same cell, with a cutoff of 510 eV. Its points began at r²SCAN+rVV10's, and it had no search of its own for other sites or paths.", "PBEsol": "Converged in the same way in the same cell, with a cutoff of 510 eV. r²SCAN+rVV10's points didn't give its barriers, so it had a search of its own, from those paths.", "HSE06+D3(BJ)": "Single points on r²SCAN+rVV10's structures, at 510 eV, with the search for lower electronic states. D3 has its published weights, under which its coefficients can jump along a path, so the barriers are HSE06's without it. Only each route's highest saddle was repeated.", "search": "The learned potential PET-MAD-S v1.6.0, corrected to this case's 167 r²SCAN+rVV10 points, proposed the structures. From 14 unlike places it found 13 sites and traced 12 paths between sites. Exchange with the surface's atoms isn't covered. Every energy here is DFT's, but which sites a saddle joins, and the stability of each point in other directions, rest on that corrected potential. Two uncorrected potentials also relaxed starts on and between the surface's caps. DFT tried 4 proposals of theirs, which gave no site under the lowest until then. Routes that stop at a minimum beneath the surface weren't sought.", "left_out": "The energies have no zero-point or thermal part, and no spin–orbit coupling. The cell is neutral, and the surface has no defects but those named."}, "known_errors": ["Against 87 measured barriers on flat faces, mostly of metals, r²SCAN+rVV10's median error is 26% (0.08 eV), more often too high than too low, which misses our mark of 20%. Between cases that share an adatom or a substrate and differ by over 0.1 eV, it has the right order in 169 of 186 pairs, with a mean error of 47% of the mean difference. The measurements have errors too, and those of different laboratories sometimes differ severalfold. Only 9 of them aren't on metals (Ge(001), Si(001), TiO2(110), graphene), and there the median error is 31% (0.09 eV), or 26% in PBEsol.", "Against 26 measured adsorption energies of metal atoms, nearly all on metals, r²SCAN+rVV10's median error is 26% (0.53 eV; always guessing the measured median gives 15%), and it binds too strongly in 21. That misses our mark of 10%.", "A harder search from other starts, begun on another potential, was made for 19 random cases of this sort (4 slower ones, on the less symmetric faces above all, had not ended, and may do worse). It changed 1 of 18 barriers by over 0.03 eV (+0.12 eV), and 3 more had a value in only one of the searches. Rearranged structures are only met by chance, and it met one over 0.1 eV below the usual search's lowest in 4 of those cases. In one its lowest site was 0.1 eV (3%) lower.", "Thicker or wider slabs of this sort weren't tried with an adatom."], "meanings": "An adsorption energy is from the clean slab and the free atom, and is negative where the atom binds. A barrier for hopping is the highest saddle on the lowest route that was found from the adatom's lowest site to a copy of it, less that site's energy. A structure counts as rearranged, and not as a site, if an atom of the slab has left its place, or if the adatom lies over 2 Å below where it would touch the slab from above (by covalent radii). The capping O isn't counted in that height, so a site may lie between the caps or under them. At a site no such O has come off the slab. Hydrogen isn't counted in that height, and at a site the hydrogens may have turned, and one may have left its atom, by up to 4.2 Å.", "doubts": ["Some of these results are doubtful; see the notes after them."], "energies_eV": {"barrier for hopping, in the easiest direction": {"r²SCAN+rVV10": 0.043, "rev-vdW-DF2": 0.028}, "adsorption energy at the search's lowest site, which is only metastable": {"r²SCAN+rVV10": -0.132, "rev-vdW-DF2": -0.128, "PBEsol": -0.085, "HSE06+D3(BJ)": -0.246}, "adsorption energy in a structure with a surface bond to H opened": {"r²SCAN+rVV10": -2.317, "rev-vdW-DF2": -1.98, "PBEsol": -1.919}}, "not_found": ["PBEsol has no barrier for hopping in the easiest direction, as its search ended with no route whose site and highest saddle it had both matched to converged ones.", "HSE06 has no barrier for hopping in the easiest direction, as it puts the saddle's structure 0.008 eV below the site's."], "agreement_between_methods": ["The barrier for hopping spans 0.015 eV among these 2 methods, or 42% of their mean size.", "The adsorption energy spans 0.161 eV among these 4 methods, or 109% of their mean size.", "The adsorption energy in a structure with a surface bond to H opened spans 0.398 eV among these 3 methods, or 19% of their mean size.", "They agree on the sign of each energy that more than one of them gives."], "rates_per_second": {"about": "At 25, 100, 250 and 400 °C, for crossing one copy of that saddle from the site that its barrier counts from, by transition-state theory with no tunnelling or recrossing. The prefactors haven't been checked against measurements, and an error of 0.1 eV in a barrier changes a rate 49-fold at 25 °C and 5.6-fold at 400 °C.", "hopping, in the easiest direction": {"prefactor": "6.2e12, 7.8e12, 1.1e13, 1.4e13 (assumed to be kT/h, so these rates may be tenfold off or more)", "note": "The barrier is under 3 kT from 25 °C in r²SCAN+rVV10 and rev-vdW-DF2. The motion is then no longer by separate hops, and the rate is only a scale.", "r²SCAN+rVV10": "1.2e12, 2.0e12, 4.2e12, 6.7e12", "rev-vdW-DF2": "2.1e12, 3.3e12, 5.9e12, 8.7e12", "fastest_over_slowest": "1.8, 1.6, 1.4, 1.3"}}, "routes_in_r²SCAN+rVV10": {"barrier for hopping, in the easiest direction": "Routes of this height span the whole plane. On the corrected potential one of them has 2 moves, of 2.8 and 3.0 Å, and advances by (-0.9, 4.8) Å."}, "sites_and_saddles_in_r²SCAN+rVV10": {"lowest site": {"nearest_neighbours_A": "2 H at 3.72, 1 H at 3.73, 1 O at 3.78, 1 H at 3.83, 1 O at 4.01, 1 O at 4.03, 1 O at 4.12, 1 O at 4.14, 1 O at 4.18, 1 O at 4.28, 1 Si at 4.31, 1 H at 4.50, 1 Si at 4.65", "height_over_the_clean_slab's_outermost_atom_A": 2.74, "most_displaced_atom_of_the_slab_but_any_H_that_keeps_its_bond": "O, by 0.02 Å", "adatom's_Bader_charge_e": 0.07, "adatom's_Hirshfeld_moment_muB": 0.0, "highest_filled_and_lowest_empty_level_at_the_sampled_k_points_from_the_vacuum_eV": {"r²SCAN+rVV10": [-4.81, -1.9], "HSE06+D3(BJ)": [-5.04, -1.64]}, "atoms_around_the_adatom_A": "Mg 0.00 0.00 0.00; H 1.11 -2.27 -2.73; H 0.19 2.51 -2.74; H 2.40 -0.30 -2.84; O -2.55 -0.48 -2.75; H -2.21 1.29 -2.86; O 2.07 -2.07 -2.74; O 1.14 2.72 -2.75; O -0.88 -2.63 -3.04; O -1.79 2.15 -3.04; O 2.81 0.57 -3.04"}, "saddle of the hop": {"energy_over_the_lowest_site_eV": 0.043, "nearest_neighbours_A": "1 O at 3.70, 1 H at 3.71, 1 H at 3.91, 1 O at 4.20, 1 O at 4.47, 1 O at 4.52, 1 Si at 4.56", "height_over_the_clean_slab's_outermost_atom_A": 3.37, "most_displaced_atom_of_the_slab_but_any_H_that_keeps_its_bond": "O, by 0.03 Å", "adatom's_Bader_charge_e": 0.04, "adatom's_Hirshfeld_moment_muB": 0.0, "highest_filled_and_lowest_empty_level_at_the_sampled_k_points_from_the_vacuum_eV": {"r²SCAN+rVV10": [-4.79, -1.95], "HSE06+D3(BJ)": [-5.02, -1.69]}, "adatom's_rough_share_of_the_motion_along_the_path": 0.99, "atoms_around_the_adatom_A": "Mg 0.00 0.00 0.00; O -0.01 -0.29 -3.69; H -0.43 -1.15 -3.50; H 1.98 0.08 -3.37; O -1.67 1.86 -3.37; O 2.93 0.28 -3.37; O -0.76 -2.91 -3.37"}, "other site 1": {"energy_over_the_lowest_site_eV": 0.088, "nearest_neighbours_A": "1 O at 2.26", "height_over_the_clean_slab's_outermost_atom_A": 1.95, "most_displaced_atom_of_the_slab_but_any_H_that_keeps_its_bond": "O, by 0.51 Å", "adatom's_Bader_charge_e": 0.25, "adatom's_Hirshfeld_moment_muB": 0.0, "highest_filled_and_lowest_empty_level_at_the_sampled_k_points_from_the_vacuum_eV": {"r²SCAN+rVV10": [-4.48, -2.19]}, "atoms_around_the_adatom_A": "Mg 0.00 0.00 0.00; O -0.92 0.13 -2.06; H 2.23 0.47 -1.13; H -1.18 -0.80 -2.24; O -1.29 -2.49 -2.03; O 2.83 0.81 -1.84; Si -1.34 1.43 -2.96; O -2.21 2.45 -2.03; O 0.01 2.19 -3.43; H -2.23 -2.74 -2.03"}, "structure with a surface bond to H opened": {"found": "Apart from the search, by a relaxation that began with the atom inside such a bond. Here one O–H bond has gone from 0.97 to 3.35 Å, with that H 1.70 Å from the adatom. Any other method relaxed this structure.", "nearest_neighbours_A": "1 H at 1.70, 1 O at 1.90, 1 O at 2.06", "height_over_the_clean_slab's_outermost_atom_A": 1.04, "most_displaced_atom_of_the_slab_but_any_H_that_keeps_its_bond": "H, by 2.89 Å, with its neighbours 1 Mg at 1.70 Å", "adatom's_Hirshfeld_moment_muB": 0.0, "atoms_around_the_adatom_A": "Mg 0.00 0.00 0.00; H -0.32 -0.50 1.59; O 1.52 0.51 -1.01; O -1.63 -0.04 -1.26; H -2.05 -0.94 -1.21; H 1.88 2.19 -1.18; Si 2.43 -0.33 -2.01; Si -2.29 1.24 -2.07; O -0.99 2.08 -2.51; O -2.26 -2.60 -1.11; O -0.05 -2.62 -2.50; O 1.53 -0.73 -3.33; O 3.20 -1.62 -1.36; H 2.78 -2.47 -1.15; O -3.21 2.13 -1.07; O 2.23 3.10 -1.32"}}, "in_the_other_searches": {"PBEsol": {"lowest site": {"nearest_neighbours_A": "1 O at 2.27", "size_of_the_adatom's_moment_muB": 0.0}}}, "clean_surface": {"band_edges_on_a_Γ_centred_3x3_mesh_from_the_vacuum_eV": {"r²SCAN+rVV10": [-8.37, -1.91], "HSE06+D3(BJ)": [-9.29, -1.64]}, "the_same_at_the_k_points_of_the_adatom's_runs,_which_can_miss_the_edges": {"r²SCAN+rVV10": [-8.36, -1.91], "HSE06+D3(BJ)": [-9.28, -1.64]}}, "free_atom": {"moment_muB": {"r²SCAN+rVV10": 0.0, "rev-vdW-DF2": 0.0, "PBEsol": 0.0, "HSE06+D3(BJ)": 0.0}}, "notes_on_the_results": {"doubts": ["The search's lowest site opens no bond of the surface's caps. A separate start, with the atom inside one of the surface's bonds to H, ended with one O–H bond open, 2.19 eV lower in r²SCAN+rVV10. So any barriers are those of a metastable adatom, and the barrier to that reaction wasn't calculated.", "The search in PBEsol stopped at its limit of paths or time, with rival routes untraced, so a barrier may be too high, and the direction that is called the easiest is only the easiest that was found.", "The search met a structure in which the atom has gone beneath the surface, or displaced or reacted with its atoms, and which is 2.54 eV lower in PBEsol. So any barriers are those of a metastable adatom, and the barrier to that structure, which wasn't calculated, may be lower."]}, "run_times": ["r²SCAN+rVV10 relaxation of a clean slab (147 atoms): 150 s on 16 vCPUs (AMD EPYC).", "search for sites and paths on the learned potential PET-MAD-S v1.6.0 (148 atoms): 9,641 s on 16 vCPUs (Intel Xeon).", "r²SCAN+rVV10 single points that steer the search in the DFT code, 34 runs (148 atoms): 90 to 962 s each on 16 vCPUs (AMD EPYC, Intel Xeon).", "search for sites and paths on the learned potential PET-MAD-S v1.6.0, corrected to the DFT points so far, 7 runs (148 atoms): 479 to 21,878 s each on 16 vCPUs (AMD EPYC, Intel Xeon).", "r²SCAN+rVV10 points that settle a minimum, and its search for lower states, in the DFT code (148 atoms): 1,019 s on 16 vCPUs (AMD EPYC).", "r²SCAN+rVV10 points that settle a saddle, and its search for lower states, in the DFT code, 3 runs (148 atoms): 195 to 558 s each on 16 vCPUs (AMD EPYC).", "r²SCAN+rVV10 single points that steer the search in the DFT code, 16 runs (148 atoms): 10 to 30 s each on one H100.", "r²SCAN+rVV10 points that settle a minimum, and its search for lower states, in the DFT code, 4 runs (148 atoms): 43 to 85 s each on one H100.", "r²SCAN+rVV10 points that settle a saddle, and its search for lower states, in the DFT code, 6 runs (148 atoms): 45 to 142 s each on one H100.", "search for sites between the caps, on the learned potential PET-MAD-S v1.6.0 (148 atoms): 494 s on 16 vCPUs (AMD EPYC).", "search for sites between the caps, on the learned potential PET-OMat-S v1.0.0 (148 atoms): 201 s on 16 vCPUs (Intel Xeon).", "r²SCAN+rVV10 single point of a clean slab, with the search for lower states, in the DFT code (147 atoms): 100 s on 16 vCPUs (AMD EPYC).", "r²SCAN+rVV10 states of a free atom in the DFT code (1 atoms): 65 s on 8 vCPUs (AMD EPYC).", "r²SCAN+rVV10 single point of a clean slab, for its band edges, in the DFT code (147 atoms): 8 s on one H200.", "rev-vdW-DF2 relaxation of a clean slab, 2 runs (147 atoms): 79 to 175 s each on 16 vCPUs (AMD EPYC).", "rev-vdW-DF2 points that settle a minimum, and its search for lower states, in the DFT code, 4 runs (148 atoms): 28 to 45 s each on one H100.", "PBEsol relaxation of a clean slab, 2 runs (147 atoms): 68 to 172 s each on 16 vCPUs (AMD EPYC).", "PBEsol points that settle a minimum, and its search for lower states, in the DFT code, 16 runs (148 atoms): 34 to 145 s each on one H100.", "r²SCAN+rVV10 single points for the adatom's vibrations in the DFT code, 3 runs (148 atoms): 19 to 32 s each on one H100.", "rev-vdW-DF2 single point of a clean slab, with the search for lower states, in the DFT code (147 atoms): 112 s on 16 vCPUs (AMD EPYC).", "rev-vdW-DF2 states of a free atom in the DFT code (1 atoms): 17 s on 8 vCPUs (AMD EPYC).", "rev-vdW-DF2 points that settle a saddle, and its search for lower states, in the DFT code, 3 runs (148 atoms): 29 to 60 s each on one H100.", "PBEsol single point of a clean slab, with the search for lower states, in the DFT code (147 atoms): 172 s on 16 vCPUs (AMD EPYC).", "PBEsol states of a free atom in the DFT code (1 atoms): 8 s on 8 vCPUs (AMD EPYC).", "PBEsol points that settle a saddle, and its search for lower states, in the DFT code, 45 runs (148 atoms): 35 to 201 s each on one H100.", "PBEsol single points that steer the search in the DFT code, 109 runs (148 atoms): 10 to 27 s each on one H100.", "search for sites and paths on the learned potential PET-OMAD-S v1.0.0, corrected to the DFT points so far, 11 runs (148 atoms): 2,936 to 11,810 s each on 16 vCPUs (AMD EPYC, Intel Xeon).", "HSE06+D3(BJ) single point of a clean slab, with the search for lower states, in the DFT code (147 atoms): 44 s on one H100.", "HSE06+D3(BJ) states of a free atom in the DFT code (1 atoms): 50 s on 8 vCPUs (AMD EPYC 9755).", "HSE06+D3(BJ) single point of a clean slab, for its band edges, in the DFT code (147 atoms): 13 s on one H100.", "HSE06+D3(BJ) single points, with the search for lower states, in the DFT code (148 atoms): 75 s on one H100."]}